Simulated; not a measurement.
{"formula": "RbLiCu2Cl4", "space_group": "I222", "property": "orbital make-up of the electronic states", "method": {"name": "r²SCAN+rVV10, with Löwdin's projections of the states", "program": "our DFT code", "known_error": "In our tests on 61 crystals, our DFT code and VASP agreed within 0.05 eV on a centre and 1 point on a share nine times in ten, but another choice of orbitals often changes a share by 10 to 60% of itself, and typically moves a centre by 0.1 eV, or by 0.3 for an early metal's d and 0.7 for a metal's p."}, "notes": ["Our DFT code projects the states on free atoms' orbitals, made orthogonal by Löwdin's method, and our own script averages over energy, so counts and shares are approximate.", "A shell's centre is the mean energy of the middle 80% of its filled states, over all its element's atoms, and its marks are the means around their 10% and 90% points. Its count includes its share of the bonds, so a formally empty shell has one too.", "Energies are from the valence-band top, and states are counted down to −12 eV, or −17 for Rb 4p and Cl 3p. A shell may have gaps between its marks, so its centre is a mean and needn't be a level. Weight in a distant band can pull a mark far out, and the centre too.", "The shares of the highest filled and the lowest empty state are means over any states that are degenerate with them. Those within 0.3 eV can differ, since a flatter band nearby can outweigh that state.", "These states are calculated without spin–orbit coupling, which would split Rb 4p.", "The remaining notes are on the crystal's structure and ground state.", "r²SCAN binds monovalent Cu in halides too weakly against divalent Cu and the metal, by 0.3 to 0.5 eV for each Cu atom in our tests against measurement. So it makes the real CuCl, CuBr and CuI unstable, and halides with less Cu too stable.", "r²SCAN+rVV10 puts Cu's and Ag's filled d levels too high, so such a compound's gap is typically 1 to 2 eV too narrow, and can close."], "caution": "Some of these results are doubtful; see the notes after them.", "structure": {"cell": {"a": 6.345, "b": 7.455, "c": 8.177}, "sites": [["Rb", "2a", 0, 0, 0], ["Li", "2c", 0, 0, 0.5], ["Cu", "4j", 0, 0.5, 0.1564], ["Cl", "8k", 0.229, 0.1699, 0.3306]], "relaxed_in": "r²SCAN+rVV10", "starting_structure": "a calculated one from the Alexandria database"}, "values": {"filled_shells": {"Rb 4p": {"electrons_per_atom": 6.0, "centre_eV": -10.64, "lower_mark_eV": -10.7, "upper_mark_eV": -10.6}, "Cu 3d": {"electrons_per_atom": 9.8, "centre_eV": -1.36, "lower_mark_eV": -3.3, "upper_mark_eV": -0.8}, "Cl 3p": {"electrons_per_atom": 5.7, "centre_eV": -4.01, "lower_mark_eV": -5.3, "upper_mark_eV": -2.4}}, "shares_within_0.3_eV_of_the_valence_band_top_percent": {"Cu 3d": 69, "Cl 3p": 21, "the rest": 10}, "shares_within_0.3_eV_of_the_conduction_band_bottom_percent": {"Cl 3p": 14, "Cu 3d": 13, "the rest": 73}, "shares_of_the_highest_filled_state_percent": {"Cu 3d": 67, "Cl 3p": 24, "the rest": 9}, "shares_of_the_lowest_empty_state_percent": {"Cu 3d": 13, "Cl 3p": 11, "the rest": 75}}, "ground_state": {"method": "r²SCAN+rVV10", "program": "our DFT code", "energy_above_hull_meV_per_atom": 41, "magnetic_order": "none"}, "notes_on_the_results": {"notes": ["The highest energy at which Rb 4p holds most of the states is −10.53 eV, and the next band begins 4.45 eV above that.", "The rest of the states lies in shells that aren't named, such as most elements' outer s, or in no orbital, as between the atoms. At the conduction-band bottom it is so large that the named shells are a poor description. Most metals' empty p shells aren't projected on, so their neighbours' counts and shares take in part of that weight."]}, "run_times": {"this_property": ["Our DFT code, r²SCAN+rVV10 single point with density of states (8 atoms, 5×5×5 k-mesh, 11×11×11 k-mesh for the density of states): 43 s on 16 vCPUs (Intel Xeon)."]}}